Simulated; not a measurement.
{"formula": "Zn3In", "space_group": "Cmcm", "property": "relaxed structure and formation energy", "method": {"name": "r²SCAN", "program": "dft", "known_error": "On alloys and other crystals with few anions or none in our tests, it missed measured formation enthalpies by 0.05 eV per atom and volumes by 1.5% on average. Its competing phases and elements may have used any of our builds. Put on one zero, their energies agreed within 0.13 meV per atom in nine of ten, but about one magnetic run in fifty ended in another state."}, "notes": ["DFT took every step of the relaxation. No distortion of lower symmetry was looked for, except any that an order of spins or orbitals brings, so the crystal may be unstable against one.", "The hull is built from a list of measured and predicted phases of these elements, in the same method. Most of those were relaxed by a learned potential and then loosely by DFT, which in a few left the potential's cell as it was.", "The states at the Fermi level are averaged over about 0.1 eV.", "A label such as Zn1 counts that element's sites, in the structure's order.", "The formation energy is relative to hcp Zn and tetragonal In."], "caution": "Some of these results are doubtful; see the notes after them.", "structure": {"cell": {"a": 5.252, "b": 12.669, "c": 4.238}, "sites": [["Zn", "4c", 0, 0.1169, 0.25], ["Zn", "8g", 0.2404, 0.4289, 0.25], ["In", "4c", 0, 0.7037, 0.25]], "relaxed_in": "r²SCAN", "before_relaxation": {"source": "a calculated one from the Alexandria database", "space_group": "Cmcm", "cell": {"a": 5.414, "b": 13.109, "c": 4.181}, "sites": [["Zn", "4c", 0, 0.1222, 0.25], ["Zn", "8g", 0.2373, 0.4343, 0.25], ["In", "4c", 0, 0.7072, 0.25]]}}, "values": {"formation_energy_eV_per_atom": 0.071, "energy_above_hull_meV_per_atom": 75, "cohesive_energy_eV_per_atom": 1.63, "band_gap_eV": 0.0, "states_at_fermi_level_per_eV_per_atom": 0.25, "unenhanced_sommerfeld_coefficient_mJ_per_K2_per_mol_of_atoms": 0.6, "density_g_per_cm3": 7.32, "volume_Å3_per_atom": 17.62, "magnetic_order": "none", "dimensions_of_bonding": 3, "is_polar": false, "nearest_neighbours_Å": {"Zn–Zn": 2.53, "Zn–In": 2.85}, "neighbours": {"Zn1": "6 Zn (4 at 2.59 and 2 at 2.74 Å) and 4 In (2 at 2.85 and 2 at 3.11 Å)", "Zn2": "7 Zn at 2.53 to 2.78 Å and 3 In (2 at 2.98 and 1 at 3.16 Å)", "In": "10 Zn at 2.85 to 3.16 Å and 4 In at 3.57 Å"}, "lowest_mixture_of_other_formulas": [{"formula": "Zn", "share_of_atoms": 0.625}, {"formula": "ZnIn2", "space_group": "Fm-3m", "share_of_atoms": 0.375, "formation_energy_eV_per_atom": -0.011, "structure_is_from": "Alexandria"}], "energy_above_that_mixture_meV_per_atom": 75, "lower_form_from_a_second_start": {"space_group": "Cmcm", "cell": {"a": 5.122, "b": 13.194, "c": 4.416}, "sites": [["Zn", "4c", 0, 0.0637, 0.25], ["Zn", "8g", 0.2534, 0.3859, 0.25], ["In", "4c", 0, 0.6858, 0.25]]}}, "notes_on_the_results": {"notes": ["Started from a learned potential's guess instead, DFT relaxes the crystal into another form, with space group Cmcm and 18.65 Å³ per atom, which is 8 meV per atom lower, and which the energy above the hull doesn't count.", "Neighbours in that form: Zn1 has 8 Zn (4 at 2.63, 2 at 2.66 and 2 at 2.77 Å) and 2 In at 3.03 Å. Zn2 has 5 Zn at 2.53 to 2.66 Å and 3 In (2 at 2.73 and 1 at 2.93 Å). In has 8 Zn (4 at 2.73, 2 at 2.93 and 2 at 3.03 Å). The shortest In–In distance is 3.78 Å.", "The other values and the later notes are of the crystal, and not of that form.", "Learned potentials relaxed some other structures of this formula and put them higher, and DFT didn't calculate them, so one may still be lower.", "No lower state came from starting with parallel spins."]}, "run_times": {"relaxation_and_ground_state": ["The learned potential PET-MAD, first guess at the structure, which DFT may not use (8 atoms): 12 s on 4 vCPUs (AMD EPYC).", "r²SCAN single point, 10 runs (8 atoms): from 9 s (216 k-points, light settings) to 15 s (648 k-points) on 4 vCPUs (AMD EPYC), summing to 2.0 min.", "r²SCAN relaxation, 4 runs (8 atoms): from 11 s (240 k-points, 8 steps) to 14 s (648 k-points, 7 steps) on 16 vCPUs (AMD EPYC), summing to 50 s.", "r²SCAN relaxation, 2 runs (8 atoms, 120 k-points): 9 s (3 steps) and 10 s (5 steps) on 4 vCPUs (AMD EPYC).", "r²SCAN single point with band energies (8 atoms, 336 k-points, bands at 257 k-points): 8 s on 16 vCPUs (AMD EPYC).", "Together these used 26 vCPU-minutes."]}}